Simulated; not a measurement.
{"formula": "ScPt3Zn2", "space_group": "P4/mmm", "property": "relaxed structure and formation energy", "method": {"name": "r²SCAN", "program": "our DFT code", "known_error": "On alloys and other crystals with few anions or none in our tests, it missed measured formation enthalpies by 0.05 eV per atom and volumes by 1.5% on average. Its competing phases and elements may have used any of our builds. Put on one zero, their energies agreed within 0.13 meV per atom in nine of ten, but about one magnetic run in fifty ended in another state."}, "notes": ["A learned potential took the relaxation's first steps, and DFT finished it. No distortion of lower symmetry was looked for, except any that an order of spins or orbitals brings, so the crystal may be unstable against one.", "The values with spin–orbit coupling rest on a further run, with no atom moved. All the others leave it out. In our tests on six compounds, our DFT code and VASP differed by 0.01 eV per atom on average in the coupling's effect on the formation energy.", "The hull is built from a list of measured and predicted phases of these elements, in the same method. Most of those were relaxed by a learned potential and then loosely by DFT, which in a few left the potential's cell as it was.", "In our tests the cohesive energies of 22 transition metals missed by 0.4 eV per atom on average, and a compound carries its elements' errors in proportion.", "The states at the Fermi level are averaged over about 0.1 eV.", "A label such as Pt1 counts that element's sites, in the structure's order.", "The formation energy is relative to hcp Sc (ferromagnetic in r²SCAN, unlike the real metal; the moments lower that metal by about 40 meV per Sc atom), fcc Pt and hcp Zn.", "Our list of phases has no other structure of this formula, so none was compared."], "structure": {"cell": {"a": 2.955, "c": 10.396}, "sites": [["Sc", "1a", 0, 0, 0], ["Pt", "1d", 0.5, 0.5, 0.5], ["Pt", "2h", 0.5, 0.5, 0.1831], ["Zn", "2g", 0, 0, 0.3433]], "relaxed_in": "r²SCAN", "before_relaxation": {"source": "a calculated one from the Alexandria database", "space_group": "P4/mmm", "cell": {"a": 2.957, "c": 10.668}, "sites": [["Sc", "1a", 0, 0, 0], ["Pt", "1d", 0.5, 0.5, 0.5], ["Pt", "2h", 0.5, 0.5, 0.179], ["Zn", "2g", 0, 0, 0.3425]]}}, "values": {"formation_energy_eV_per_atom": -0.85, "energy_above_hull_meV_per_atom": 69, "cohesive_energy_eV_per_atom": 4.85, "band_gap_eV": 0.0, "states_at_fermi_level_per_eV_per_atom": 0.3, "unenhanced_sommerfeld_coefficient_mJ_per_K2_per_mol_of_atoms": 0.7, "density_g_per_cm3": 13.92, "volume_Å3_per_atom": 15.13, "magnetic_order": "none", "formation_energy_with_spin_orbit_eV_per_atom": -0.819, "band_gap_with_spin_orbit_eV": 0.0, "states_at_fermi_level_with_spin_orbit_per_eV_per_atom": 0.27, "dimensions_of_bonding": 3, "is_polar": false, "nearest_neighbours_Å": {"Pt–Zn": 2.65, "Sc–Pt": 2.83}, "neighbours": {"Sc": "8 Pt at 2.83 Å and 4 Sc at 2.95 Å [cuboctahedron]", "Pt1": "8 Zn at 2.65 Å and 4 Pt at 2.95 Å", "Pt2": "4 Zn at 2.67 Å, 4 Sc at 2.83 Å and 4 Pt at 2.95 Å", "Zn": "8 Pt (4 at 2.65 and 4 at 2.67 Å) and 4 Zn at 2.95 Å"}, "shortest_distances_of_other_pairs_Å": {"Sc–Zn": 3.57}, "lowest_mixture_of_other_formulas": [{"formula": "ScPt4Zn3", "space_group": "I4/mmm", "share_of_atoms": 0.667, "formation_energy_eV_per_atom": -0.854, "structure_is_by_analogy": true}, {"formula": "ScPt2Zn", "space_group": "I4/mmm", "share_of_atoms": 0.333, "formation_energy_eV_per_atom": -1.048, "structure_is_from": "OQMD"}], "energy_above_that_mixture_meV_per_atom": 69}, "notes_on_the_results": {"notes": ["No lower state came from starting with parallel or opposed spins."]}, "run_times": {"relaxation_and_ground_state": ["The learned potential PET-MAD, first guess at the structure, which DFT may not use (6 atoms): 12 s on 4 vCPUs (Intel Xeon).", "Our DFT code, r²SCAN single point, 11 runs: from 8 s (6 atoms, 400 k-points, light settings) to 33 s (12 atoms, 200 k-points, spin-polarised, light settings) on 4 vCPUs (Intel Xeon), summing to 3.3 min.", "Our DFT code, r²SCAN relaxation (6 atoms, 432 k-points, 7 steps): 22 s on 4 vCPUs (Intel Xeon).", "Our DFT code, r²SCAN relaxation (6 atoms, 972 k-points, 4 steps): 7 s on 16 vCPUs (Intel Xeon).", "Our DFT code, r²SCAN single point with band energies (6 atoms, 484 k-points, bands at 241 k-points): 21 s on 4 vCPUs (Intel Xeon).", "Our DFT code, r²SCAN single point with density of states (6 atoms, 200 k-points, 1,600-point k-mesh for the density of states): 18 s on 4 vCPUs (Intel Xeon).", "Our DFT code, r²SCAN+SOC single point with density of states (6 atoms, 200 k-points, 1,600-point k-mesh for the density of states): 24 s on 16 vCPUs (Intel Xeon).", "Together these used 26 vCPU-minutes."]}}